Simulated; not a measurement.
{"material": "SrZrO₃/Ba₀.₅Pb₀.₅TiO₃ on PrScO₃(001)", "family": "junctions of perovskite oxides", "design": {"substrate": "PrScO3", "face": "001", "first": "SrZrO3", "second": "Ba0.5Pb0.5TiO3"}, "junction": "SrZrO₃/Ba₀.₅Pb₀.₅TiO₃ on PrScO₃(001)", "structure": "perovskite", "substrate": "PrScO₃", "face": "(001)", "method": {"program": "dft", "version": "0.2.0 for most permittivities and relaxations of superlattices", "settings": "PAW at 520 eV. Each layer is relaxed in r²SCAN as a strained bulk crystal. Its band edges are those of a dielectric-dependent hybrid, which is PBE0 with its share of exact exchange set once to the inverse of the layer's electronic permittivity in r²SCAN. r²SCAN adds the shifts from a finer k-mesh and from spin–orbit coupling. The potentials at the atoms of an r²SCAN superlattice line up the two layers, whose middles are held while the interfaces relax, and the barriers are the mean of its two interfaces'."}, "check_against_measurements": {"summary": "The barrier for holes was compared with five measured junctions (Schafranek et al., 2011; Treske et al., 2015; Baniecki et al., 2017; Kim et al., 2019; Hoffmann et al., 2026), which are too few for a verdict. Two of the five are photoemission values that their authors think 0.3 and 0.4 eV too small, and two more junctions were left out since laboratories disagree. Its mean error was 0.58 eV in a value, more than the measured values' mean size of 0.34 eV, and 0.43 eV in a change between two junctions, which beats predicting no change (0.73 eV) only through one of the five. Two barriers calculated as 1.1 eV were measured as 0.16 and 0.30 eV, and one calculated as −0.54 eV as 0.15 eV. HSE06, which hadn't been chosen beforehand, did better on the same five, with 0.37 eV in a value and 0.16 eV in a change. The barrier for electrons did worse than predicting no change, with a mean error of 1.2 eV on six junctions, whose values were derived from valence offsets and gaps, or from tunnelling fits that their authors call underestimates (Kim et al., 2017 and 2019; Cho et al., 2021). Alloys and the gaps are unchecked.", "properties": {"barrier for holes": {"bar": "missed, with too few cases, an error in a change of 0.43 eV, against a bar of 0.35 and 0.73 for predicting no change, and an error in a value of 0.58 eV, against a bar of 0.17", "least_change_taken_as_resolved": "0.75 eV"}}, "failed": {"barrier for electrons": "an error in a change of 0.83 eV, against a bar of 0.13 and 0.27 for predicting no change"}}, "warnings": "An alloy is one small ordered cell, the interfaces are undoped, and the atoms don't vibrate. Whether a layer could be grown, or would relax its strain, separate or take another structure, is untested. Each bulk layer keeps a centre of inversion, so a ferroelectric is calculated unpolarised. The superlattice's free planes can polarise. In five junctions with a titanate, barring their moves in the plane changed the r²SCAN line-up by up to 0.05 eV. Relaxed in the DFT code's r²SCAN, eleven alloys' lattice constants lay from 0.1% below to 0.8% above the interpolated ones, so an alloy's strains can be out by that much. Two B cations in equal amounts are in rock-salt order, whose gap may be far from a random alloy's. The layers share an AO plane at one interface and a BO₂ plane at the other, and the barriers are the mean of the two. Those planes leave no charge even where the cations' valences differ, so any electron gas is left out.", "definitions": "The barrier for electrons is the second layer's conduction edge less the first's, and that for holes is the first's valence edge less the second's. Of the four methods, the last is the result, and the only one that the check against measurements speaks of. The substrate only sets the lattice in the plane. Strain is positive under tension, against a lattice that in an alloy is interpolated linearly between calculated ones.", "barriers_from_the_first_layer_into_the_second_eV": {"r²SCAN": {"electrons": -1.794, "holes": -0.555}, "HSE06": {"electrons": -1.698, "holes": -0.849}, "dielectric-dependent hybrid": {"electrons": -1.991, "holes": -1.245}, "that hybrid with spin–orbit coupling": {"electrons": -2.003, "holes": -1.242}}, "calculated_alignment": "straddling (type I)", "layers": [{"material": "SrZrO₃", "is_an_ordered_model_of_an_alloy": false, "strains_along_the_cell_vectors_in_the_plane_percent": [-1.79, -1.79], "principal_strains_in_the_plane_percent": [-1.79, -1.79], "strain_along_the_growth_percent": 1.28, "mean_bonds_A": {"Zr–O": 2.088}, "mean_B_O_B_angles_degrees": {"in the plane": 153.5, "across the plane": 158.8}, "electronic_permittivity_r2scan": 4.25, "share_of_exact_exchange": 0.235, "orbitals_of_the_edges_r2scan": {"valence": {"O 2p": 0.977, "Zr 4p": 0.005, "Sr 5s": 0.009}, "conduction": {"O 2p": 0.026, "Zr 4d": 0.973}}, "gap_eV": {"r²SCAN": 4.257, "HSE06": 5.275, "dielectric-dependent hybrid": 5.896, "that hybrid with spin–orbit coupling": 5.876}, "structure_before_relaxing_A": {"symbols": ["O", "O", "O", "O", "O", "O", "O", "O", "O", "O", "O", "O", "Zr", "Zr", "Zr", "Zr", "Sr", "Sr", "Sr", "Sr"], "cell": [[5.708, 0.0, 0.0], [0.0, 5.708, 0.0], [0.0, 0.0, 8.309537]], "positions": [[1.2843, 1.5697, -0.207723], [4.1383, 1.2843, 0.207723], [1.5697, 4.4237, -0.207723], [4.4237, 4.1383, 0.207723], [0.285421, 0.0, 2.077384], [2.568579, 2.854, 2.077384], [1.2843, 1.5697, 4.362492], [4.1383, 1.2843, 3.947045], [1.5697, 4.4237, 4.362492], [4.4237, 4.1383, 3.947045], [-0.285421, 0.0, 6.232152], [3.139421, 2.854, 6.232152], [0.0, 0.0, 0.0], [2.854, 2.854, 0.0], [0.0, 0.0, 4.154768], [2.854, 2.854, 4.154768], [2.854, 0.0, 2.077384], [0.0, 2.854, 2.077384], [2.854, 0.0, 6.232152], [0.0, 2.854, 6.232152]]}, "structure_after_relaxing_A": {"symbols": ["O", "O", "O", "O", "O", "O", "O", "O", "O", "O", "O", "O", "Zr", "Zr", "Zr", "Zr", "Sr", "Sr", "Sr", "Sr"], "cell": [[5.708, 0.0, 0.0], [0.0, 5.708, 0.0], [0.0, 0.0, 8.3252]], "positions": [[1.163362, 1.690881, 8.031573], [4.017362, 1.163119, 0.293627], [1.690638, 4.544881, 8.031573], [4.544638, 4.017119, 0.293627], [0.378951, 0.093075, 2.0813], [2.475049, 2.947075, 2.0813], [1.163362, 1.690881, 4.456226], [4.017362, 1.163119, 3.868973], [1.690638, 4.544881, 4.456226], [4.544638, 4.017119, 3.868973], [5.329049, -0.093075, 6.2439], [3.232951, 2.760925, 6.2439], [0.0, 0.0, -0.0], [2.854, 2.854, -0.0], [0.0, 0.0, 4.1626], [2.854, 2.854, 4.1626], [2.879237, -0.167969, 2.0813], [-0.025237, 2.686031, 2.0813], [2.828763, 0.167969, 6.2439], [0.025237, 3.021969, 6.2439]]}}, {"material": "Ba₀.₅Pb₀.₅TiO₃", "is_an_ordered_model_of_an_alloy": true, "strains_along_the_cell_vectors_in_the_plane_percent": [1.82, 1.82], "principal_strains_in_the_plane_percent": [1.82, 1.82], "strain_along_the_growth_percent": -1.29, "mean_bonds_A": {"Ti–O": 1.998}, "mean_B_O_B_angles_degrees": {"in the plane": 179.3, "across the plane": 180.0}, "electronic_permittivity_r2scan": 6.77, "share_of_exact_exchange": 0.148, "orbitals_of_the_edges_r2scan": {"valence": {"O 2p": 0.761, "Pb 6s": 0.238}, "conduction": {"Ti 3d": 0.998}}, "gap_eV": {"r²SCAN": 1.907, "HSE06": 2.728, "dielectric-dependent hybrid": 2.66, "that hybrid with spin–orbit coupling": 2.631}, "structure_before_relaxing_A": {"symbols": ["O", "O", "O", "O", "O", "O", "O", "O", "O", "O", "O", "O", "Ti", "Ti", "Ti", "Ti", "Ba", "Pb", "Ba", "Pb"], "cell": [[5.708, 0.0, 0.0], [0.0, 5.708, 0.0], [0.0, 0.0, 7.843681]], "positions": [[1.2843, 1.5697, -0.196069], [4.1383, 1.2843, 0.196069], [1.5697, 4.4237, -0.196069], [4.4237, 4.1383, 0.196069], [0.285433, 0.0, 1.96092], [2.568567, 2.854, 1.96092], [1.2843, 1.5697, 4.11791], [4.1383, 1.2843, 3.725771], [1.5697, 4.4237, 4.11791], [4.4237, 4.1383, 3.725771], [-0.285433, 0.0, 5.88276], [3.139433, 2.854, 5.88276], [0.0, 0.0, 0.0], [2.854, 2.854, 0.0], [0.0, 0.0, 3.92184], [2.854, 2.854, 3.92184], [2.854, 0.0, 1.96092], [0.0, 2.854, 1.96092], [2.854, 0.0, 5.88276], [0.0, 2.854, 5.88276]]}, "structure_after_relaxing_A": {"symbols": ["O", "O", "O", "O", "O", "O", "O", "O", "O", "O", "O", "O", "Ti", "Ti", "Ti", "Ti", "Ba", "Pb", "Ba", "Pb"], "cell": [[5.708, 0.0, 0.0], [0.0, 5.708, 0.0], [0.0, 0.0, 7.826361]], "positions": [[1.418217, 1.435785, 7.826126], [4.289786, 1.435784, 0.000359], [1.418214, 4.272216, 7.826001], [4.289783, 4.272215, 0.000235], [0.00034, -0.000134, 1.95659], [2.853634, 2.854079, 1.95659], [1.418217, 1.435785, 3.913415], [4.289786, 1.435784, 3.912821], [1.418214, 4.272216, 3.91354], [4.289783, 4.272215, 3.912946], [5.70766, 0.000134, 5.86977], [2.854366, 2.853921, 5.86977], [-0.0, 0.0, 0.0], [2.854, 2.854, 0.0], [-0.0, 0.0, 3.91318], [2.854, 2.854, 3.91318], [2.853932, 1.8e-05, 1.95659], [-0.000236, 2.854073, 1.95659], [2.854068, -1.8e-05, 5.86977], [0.000236, 2.853927, 5.86977]]}}], "superlattice": {"thicknesses_A": {"Ba₀.₅Pb₀.₅TiO₃": 21.5, "SrZrO₃": 27.1}, "atoms_held": [1, 3, 6, 8, 11, 14, 17, 20, 23, 26, 29, 31, 34, 36, 39, 42, 45, 48, 51, 53, 56, 59, 63, 66, 70, 73, 76, 79, 82, 85, 89, 92, 95, 98, 102, 105, 108, 111, 115, 118], "structure_before_relaxing_A": {"symbols": ["O", "O", "O", "O", "O", "O", "O", "O", "O", "O", "O", "O", "O", "O", "O", "O", "O", "O", "O", "O", "O", "O", "O", "O", "O", "O", "O", "O", "O", "O", "O", "O", "O", "Ti", "Ti", "Ti", "Ti", "Ti", "Ti", "Ti", "Ti", "Ti", "Ti", "Ti", "Ba", "Ba", "Ba", "Pb", "Pb", "Pb", "Ba", "Ba", "Pb", "Pb", "Pb", "O", "O", "O", "O", "O", "O", "O", "O", "O", "O", "O", "O", "O", "O", "O", "O", "O", "O", "O", "O", "O", "O", "O", "O", "O", "O", "O", "O", "O", "O", "O", "O", "O", "O", "O", "O", "O", "O", "O", "Zr", "Zr", "Zr", "Zr", "Zr", "Zr", "Zr", "Zr", "Zr", "Zr", "Zr", "Zr", "Zr", "Sr", "Sr", "Sr", "Sr", "Sr", "Sr", "Sr", "Sr", "Sr", "Sr", "Sr", "Sr", "Sr"], "cell": [[5.708, 0.0, 0.0], [0.0, 5.708, 0.0], [0.0, 0.0, 48.579393]], "positions": [[1.418217, 1.435785, 48.579158], [1.418217, 1.435785, 7.826126], [1.418217, 1.435785, 15.652487], [4.289786, 1.435784, 7.82672], [4.289786, 1.435784, 15.653081], [1.418214, 4.272216, 48.579033], [1.418214, 4.272216, 7.826001], [1.418214, 4.272216, 15.652362], [4.289783, 4.272215, 7.826596], [4.289783, 4.272215, 15.652957], [0.00034, 5.707866, 1.95659], [0.00034, 5.707866, 9.782951], [0.00034, 5.707866, 17.609312], [2.853634, 2.854079, 1.95659], [2.853634, 2.854079, 9.782951], [2.853634, 2.854079, 17.609312], [1.418217, 1.435785, 3.913415], [1.418217, 1.435785, 11.739776], [1.418217, 1.435785, 19.566137], [4.289786, 1.435784, 3.912821], [4.289786, 1.435784, 11.739182], [4.289786, 1.435784, 19.565543], [1.418214, 4.272216, 3.91354], [1.418214, 4.272216, 11.739901], [1.418214, 4.272216, 19.566262], [4.289783, 4.272215, 3.912946], [4.289783, 4.272215, 11.739307], [4.289783, 4.272215, 19.565668], [5.70766, 0.000134, 5.86977], [5.70766, 0.000134, 13.696131], [2.854366, 2.853921, 5.86977], [2.854366, 2.853921, 13.696131], [2.854366, 2.853921, 21.522492], [0.0, 0.0, 0.0], [0.0, 0.0, 7.826361], [0.0, 0.0, 15.652722], [2.854, 2.854, 7.826361], [2.854, 2.854, 15.652722], [0.0, 0.0, 3.91318], [0.0, 0.0, 11.739541], [0.0, 0.0, 19.565902], [2.854, 2.854, 3.91318], [2.854, 2.854, 11.739541], [2.854, 2.854, 19.565902], [2.853932, 1.8e-05, 1.95659], [2.853932, 1.8e-05, 9.782951], [2.853932, 1.8e-05, 17.609312], [5.707764, 2.854073, 1.95659], [5.707764, 2.854073, 9.782951], [5.707764, 2.854073, 17.609312], [2.854068, 5.707982, 5.86977], [2.854068, 5.707982, 13.696131], [0.000236, 2.853927, 5.86977], [0.000236, 2.853927, 13.696131], [0.000236, 2.853927, 21.522492], [1.163362, 1.690881, 23.310166], [1.163362, 1.690881, 31.635366], [1.163362, 1.690881, 39.960566], [4.017362, 1.163119, 23.89742], [4.017362, 1.163119, 32.22262], [4.017362, 1.163119, 40.54782], [4.017362, 1.163119, 0.293627], [1.690638, 4.544881, 23.310166], [1.690638, 4.544881, 31.635366], [1.690638, 4.544881, 39.960566], [4.544638, 4.017119, 23.89742], [4.544638, 4.017119, 32.22262], [4.544638, 4.017119, 40.54782], [4.544638, 4.017119, 0.293627], [0.378951, 0.093075, 25.685093], [0.378951, 0.093075, 34.010293], [0.378951, 0.093075, 42.335493], [2.475049, 2.947075, 25.685093], [2.475049, 2.947075, 34.010293], [2.475049, 2.947075, 42.335493], [1.163362, 1.690881, 28.060019], [1.163362, 1.690881, 36.385219], [1.163362, 1.690881, 44.710419], [4.017362, 1.163119, 27.472766], [4.017362, 1.163119, 35.797966], [4.017362, 1.163119, 44.123166], [1.690638, 4.544881, 28.060019], [1.690638, 4.544881, 36.385219], [1.690638, 4.544881, 44.710419], [4.544638, 4.017119, 27.472766], [4.544638, 4.017119, 35.797966], [4.544638, 4.017119, 44.123166], [5.329049, 5.614925, 21.522493], [5.329049, 5.614925, 29.847693], [5.329049, 5.614925, 38.172893], [5.329049, 5.614925, 46.498093], [3.232951, 2.760925, 29.847693], [3.232951, 2.760925, 38.172893], [3.232951, 2.760925, 46.498093], [0.0, 0.0, 23.603793], [0.0, 0.0, 31.928993], [0.0, 0.0, 40.254193], [2.854, 2.854, 23.603793], [2.854, 2.854, 31.928993], [2.854, 2.854, 40.254193], [2.854, 2.854, 0.0], [0.0, 0.0, 27.766393], [0.0, 0.0, 36.091593], [0.0, 0.0, 44.416793], [2.854, 2.854, 27.766393], [2.854, 2.854, 36.091593], [2.854, 2.854, 44.416793], [2.879237, 5.540031, 25.685093], [2.879237, 5.540031, 34.010293], [2.879237, 5.540031, 42.335493], [5.682763, 2.686031, 25.685093], [5.682763, 2.686031, 34.010293], [5.682763, 2.686031, 42.335493], [2.828763, 0.167969, 21.522493], [2.828763, 0.167969, 29.847693], [2.828763, 0.167969, 38.172893], [2.828763, 0.167969, 46.498093], [0.025237, 3.021969, 29.847693], [0.025237, 3.021969, 38.172893], [0.025237, 3.021969, 46.498093]]}, "structure_after_relaxing_A": {"symbols": ["O", "O", "O", "O", "O", "O", "O", "O", "O", "O", "O", "O", "O", "O", "O", "O", "O", "O", "O", "O", "O", "O", "O", "O", "O", "O", "O", "O", "O", "O", "O", "O", "O", "Ti", "Ti", "Ti", "Ti", "Ti", "Ti", "Ti", "Ti", "Ti", "Ti", "Ti", "Ba", "Ba", "Ba", "Pb", "Pb", "Pb", "Ba", "Ba", "Pb", "Pb", "Pb", "O", "O", "O", "O", "O", "O", "O", "O", "O", "O", "O", "O", "O", "O", "O", "O", "O", "O", "O", "O", "O", "O", "O", "O", "O", "O", "O", "O", "O", "O", "O", "O", "O", "O", "O", "O", "O", "O", "O", "Zr", "Zr", "Zr", "Zr", "Zr", "Zr", "Zr", "Zr", "Zr", "Zr", "Zr", "Zr", "Zr", "Sr", "Sr", "Sr", "Sr", "Sr", "Sr", "Sr", "Sr", "Sr", "Sr", "Sr", "Sr", "Sr"], "cell": [[5.708, 0.0, 0.0], [0.0, 5.708, 0.0], [0.0, 0.0, 48.579393]], "positions": [[1.368342, 1.374952, 48.285372], [1.418217, 1.435785, 7.826126], [1.412622, 1.516544, 15.656323], [4.289786, 1.435784, 7.82672], [4.235156, 1.490871, 15.667655], [1.436377, 4.354721, 48.301006], [1.418214, 4.272216, 7.826001], [1.393747, 4.345122, 15.639133], [4.289783, 4.272215, 7.826596], [4.286746, 4.323506, 15.660433], [0.072949, 5.592468, 1.95905], [0.00034, 5.707866, 9.782951], [0.013707, 5.811018, 17.610858], [2.821022, 2.821655, 1.993915], [2.853634, 2.854079, 9.782951], [2.722492, 2.883523, 17.624953], [1.42913, 1.381197, 3.945487], [1.418217, 1.435785, 11.739776], [1.34626, 1.443159, 19.637015], [4.305989, 1.360451, 3.896317], [4.289786, 1.435784, 11.739182], [4.208805, 1.465985, 19.53021], [1.452272, 4.214481, 3.940583], [1.418214, 4.272216, 11.739901], [1.396347, 4.366057, 19.667286], [4.278894, 4.188319, 3.868352], [4.289783, 4.272215, 11.739307], [4.223293, 4.324069, 19.57845], [5.693562, -0.10605, 5.871184], [5.70766, 0.000134, 13.696131], [2.901466, 2.852418, 5.888557], [2.854366, 2.853921, 13.696131], [2.837756, 2.806105, 21.500295], [-0.043532, 0.060178, -0.170621], [0.0, 0.0, 7.826361], [0.011007, -0.167618, 15.659225], [2.854, 2.854, 7.826361], [2.896925, 2.748051, 15.659615], [0.003087, 0.201568, 3.88349], [0.0, 0.0, 11.739541], [0.081406, -0.091587, 19.608097], [2.795774, 2.96034, 3.924806], [2.854, 2.854, 11.739541], [3.041981, 2.84774, 19.586367], [2.836805, 0.050729, 1.928805], [2.853932, 1.8e-05, 9.782951], [2.881635, -0.038679, 17.61908], [5.590949, 3.171076, 2.040404], [5.707764, 2.854073, 9.782951], [5.913424, 2.597789, 17.588746], [2.852209, 5.749062, 5.880061], [2.854068, 5.707982, 13.696131], [-0.068248, 3.051647, 5.919507], [0.000236, 2.853927, 13.696131], [0.229473, 2.686432, 21.43674], [1.109782, 1.750978, 23.490904], [1.163362, 1.690881, 31.635366], [1.162299, 1.68763, 39.953559], [4.009858, 1.152874, 23.795313], [4.017362, 1.163119, 32.22262], [4.014648, 1.159665, 40.538521], [4.29009, 1.314972, -0.048136], [1.781507, 4.630411, 23.419964], [1.690638, 4.544881, 31.635366], [1.688231, 4.543089, 39.958152], [4.527636, 4.044946, 23.919856], [4.544638, 4.017119, 32.22262], [4.543472, 4.015192, 40.544024], [4.38424, 4.254959, 0.021971], [0.351585, 0.084248, 25.697619], [0.378951, 0.093075, 34.010293], [0.364187, 0.09406, 42.328604], [2.512662, 2.929767, 25.697603], [2.475049, 2.947075, 34.010293], [2.478164, 2.933295, 42.31636], [1.169116, 1.688557, 28.063168], [1.163362, 1.690881, 36.385219], [1.109782, 1.728977, 44.669369], [4.018695, 1.155053, 27.490755], [4.017362, 1.163119, 35.797966], [3.996049, 1.138035, 44.155786], [1.696886, 4.541943, 28.058416], [1.690638, 4.544881, 36.385219], [1.729766, 4.585181, 44.632169], [4.558871, 4.006795, 27.498816], [4.544638, 4.017119, 35.797966], [4.551076, 4.003964, 44.149101], [5.536886, 5.80901, 21.507329], [5.331492, 5.614258, 29.854309], [5.329049, 5.614925, 38.172893], [5.442377, 5.627003, 46.507499], [3.236279, 2.758935, 29.85494], [3.232951, 2.760925, 38.172893], [3.145702, 2.803557, 46.44659], [0.043113, -0.047006, 23.628798], [0.0, 0.0, 31.928993], [-0.003356, -0.000597, 40.245591], [2.863701, 2.840139, 23.632248], [2.854, 2.854, 31.928993], [2.854044, 2.851615, 40.243131], [2.829333, 2.883874, -0.092456], [0.002308, -0.002342, 27.779414], [0.0, 0.0, 36.091593], [0.013266, -0.015746, 44.395055], [2.865748, 2.853355, 27.778415], [2.854, 2.854, 36.091593], [2.829174, 2.835357, 44.385652], [2.89268, 5.548404, 25.668509], [2.879237, 5.540031, 34.010293], [2.877592, 5.532957, 42.332587], [5.703162, 2.680842, 25.695423], [5.682763, 2.686031, 34.010293], [5.6778, 2.68333, 42.337259], [2.933576, 0.02174, 21.468236], [2.831476, 0.167165, 29.848172], [2.828763, 0.167969, 38.172893], [2.847511, 0.078258, 46.514705], [0.028032, 3.020909, 29.848951], [0.025237, 3.021969, 38.172893], [-0.024998, 2.947103, 46.563695]]}}, "run_times": ["r²SCAN relaxation of a strained layer in the DFT code, 4 runs (20 atoms): 22 to 76 s each on 16 vCPUs (AMD EPYC, Intel Xeon).", "r²SCAN bands and permittivity of a strained layer in the DFT code, 2 runs (20 atoms): 66 to 104 s each on 16 vCPUs (AMD EPYC, Intel Xeon).", "r²SCAN, HSE06, dielectric-dependent hybrid and spin–orbit levels of a strained layer in the DFT code, 2 runs (20 atoms): 104 to 154 s each on 16 vCPUs (AMD EPYC).", "r²SCAN relaxation of the superlattice (120 atoms): 316 s on 16 vCPUs (AMD EPYC)."]}